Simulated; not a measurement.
{"formula": "Mg5PdAg2", "space_group": "Pbam", "property": "optical response and colour of a metal", "method": {"name": "r²SCAN", "program": "dft", "known_error": "In our tests on 21 metals, its reflectance near 633 nm missed the measured one by 4 percentage points in the median, but by 19 to 28 in copper, TiN and AuAl₂, and in an earlier test by 38 in VN."}, "notes": ["The spectrum is that of independent particles, without local fields or spin–orbit coupling. The free electrons' damping isn't calculated, but taken as 0.1 eV. The transitions between bands are smeared by 0.1 eV, and their lifetimes, which would smooth peaks and dips, are left out.", "A reflectance is a flat surface's at normal incidence, and the colour is that of its mirror reflection in daylight. They and ε are means over polarisations. The film is free-standing and has that mean ε, and the sunlight is AM1.5G. The sphere is far smaller than the wavelength, and a value for a range is a mean over photon energy.", "r²SCAN puts the filled d bands of Ag too high, so any transitions from them begin too low, in a true metal by some tenths of an eV.", "The lowest plasmon is taken as the first energy at which ε₁ rises through zero with an ε₂ under 2, or under 5 if that zero is sharp. The strongest peak of energy loss can lie far higher. Over 8 eV ε₁ often grazes zero, so the plasmon can be many eV wide, and another zero could have counted. Its energy hasn't been tested against measurement."], "values": {"unscreened_plasma_energy_of_free_electrons_eV": 6.97, "least_unscreened_plasma_energy_over_polarisations_eV": 6.75, "polarisation_of_plasmon_and_onset": "none, as they are those of the mean ε", "lowest_plasmon_eV": 9.42, "interband_onset_eV": null, "reflectance_percent": {"450 nm": 73, "550 nm": 79, "633 nm": 82, "650 nm": 82}, "permittivity_at_633_nm": {"ε1": -21, "ε2": 12}, "interband_ε2": {"0.5 eV": 60, "0.75 eV": 24, "1 eV": 22, "1.25 eV": 22, "1.5 eV": 23, "2 eV": 11, "3 eV": 5.5, "5 eV": 2.0}, "plasmonic_quality_−ε1/ε2_at_633_nm": 1.7, "colour_CIELAB": {"L*": 91, "a*": 0, "b*": 4, "C*": 4}, "sunlight_absorbed_by_an_opaque_piece_percent": 19, "daylight_through_a_10_nm_film_percent": 30, "width_of_hyperbolic_range_eV": 0.0, "absorption_of_a_small_sphere_in_water_um2_per_um3": {"400 to 700 nm": 16, "700 to 1350 nm": 2.8}, "mean_interband_ε2_from_800_to_2500_nm": 26}, "structure": {"cell": {"a": 5.762, "b": 11.205, "c": 4.547}, "sites": [["Mg", "2a", 0, 0, 0], ["Mg", "4g", 0.1151, 0.2679, 0], ["Mg", "4h", 0.1652, 0.6082, 0.5], ["Pd", "2c", 0, 0.5, 0], ["Ag", "4h", 0.1574, 0.8683, 0.5]], "relaxed_in": "r²SCAN", "starting_structure": "a calculated one from the Alexandria database"}, "ground_state": {"method": "r²SCAN", "program": "dft", "energy_above_hull_meV_per_atom": 26, "magnetic_order": "none"}, "notes_on_the_results": {"notes": ["The free electrons' plasma energy is 6.97 eV (6.7 along a, 7.1 along b and 7.1 along c). With the transitions between bands, the lowest plasmon lies at 9.42 eV, where the mean ε₁ rises through zero and ε₂, with the free electrons' part, is 1.1.", "The mean ε₂ of the transitions between bands is already over 1 at 0.3 eV, the lowest energy that is looked at, so no onset is given. A clear window, in which it stays under 1 just above the plasmon, is looked for only where the plasmon lies under 5 eV.", "At 633 nm, depending on the polarisation, it reflects 86% along a, 78% along b and 80% along c, a contrast of 8 points.", "Between 0.5 and 5 eV, a small sphere of it in water absorbs with its most prominent peak at 4.90 eV, where its cross-section for each volume is 228 μm² per μm³ and ε is −3.0 + 2.0i. The sphere's plasmon needs ε₁ near −3.5 and a small ε₂."]}, "run_times": {"this_property": ["r²SCAN single point with independent-particle optics (16 atoms, 210 k-points, 105-point k-mesh for the optics, 206 bands, k·p interpolation between the k-points): 3.0 min on 4 vCPUs (AMD EPYC)."]}}